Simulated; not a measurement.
{"formula": "Co4AgAl5", "space_group": "P4/mmm", "property": "magnetic moments under pressure", "method": {"name": "r²SCAN, from cells of slightly less and more volume with the shape and atoms relaxed, at 0 K", "program": "dft", "known_error": "In our tests of r²SCAN on three strongly magnetic metals, the net moment's fall with pressure was within 12% of the measured one in two of them, but three times too small in YFe₂, and in 29 crystals whose d ln m/d ln V was 1 or more, another meta-GGA found no magnetic order in half, and typically differed by a factor of two in the rest."}, "notes": ["The remaining notes are on the crystal's structure and ground state.", "r²SCAN puts the magnetic metals Cr, Fe and Co too low in energy beside many of their compounds, so one that has been made can seem unstable, most of all where that element is among its competing phases.", "r²SCAN can give a metal moments that are too large, or that the real one lacks, and can choose the wrong order."], "caution": "The crystal's structure or ground state is in some doubt; see the notes after the results.", "values": {"log_moment_slope_with_log_volume": 2.76, "hydrostatic_bulk_modulus_GPa": 154}, "structure": {"cell": {"a": 2.841, "c": 15.294}, "sites": [["Co", "2g", 0, 0, 0.2201], ["Co", "2g", 0, 0, 0.4074], ["Ag", "1a", 0, 0, 0], ["Al", "1d", 0.5, 0.5, 0.5], ["Al", "2h", 0.5, 0.5, 0.1305], ["Al", "2h", 0.5, 0.5, 0.315]], "relaxed_in": "r²SCAN", "starting_structure": "a calculated one from the Alexandria database"}, "ground_state": {"method": "r²SCAN", "program": "dft", "energy_above_hull_meV_per_atom": 23, "magnetic_order": "antiferromagnetic"}, "notes_on_the_results": {"notes": ["With 2% less and more volume (steps of 0.02 in ln V), and the shape and atoms relaxed, in the same magnetic order, the pressure changes by +3.23 and −2.92 GPa, which is a bulk modulus of 154 GPa. Each 1% of volume changes a by 0.29% and c by 0.42%.", "The integral of the spin density's size, which is 0.32 μB per atom, changes by −5.52% when squeezed and by +5.53% when stretched, so d ln m/d ln V is 2.76.", "The remaining notes are on the crystal's structure and ground state.", "In its magnetic order, a distortion strains the crystal by up to 1.0%, which is averaged out in the structure that is given."]}, "run_times": {"this_property": ["r²SCAN relaxation in a fixed cell, 8 runs (20 atoms, 360 k-points, spin-polarised): from 58 s (2 steps) to 2.4 min (3 steps) on 16 vCPUs (Intel Xeon), summing to 13 min."]}}